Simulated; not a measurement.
{"formula": "BaMg(CO3)2", "space_group": "R-3c", "property": "relaxed structure and formation energy", "method": {"name": "r²SCAN", "program": "dft", "known_error": "On oxides and halides in our tests, it missed measured formation enthalpies by 0.07 eV per atom and volumes by 1% on average. Its competing phases and elements may have used any of our builds. Put on one zero, their energies agreed within 0.13 meV per atom in nine of ten, but about one magnetic run in fifty ended in another state."}, "notes": ["A learned potential took the relaxation's first steps, and DFT finished it. No distortion of lower symmetry was looked for, except any that an order of spins or orbitals brings, so the crystal may be unstable against one.", "The hull is built from a list of measured and predicted phases of these elements, in the same method. Most of those were relaxed by a learned potential and then loosely by DFT, which in a few left the potential's cell as it was.", "The formation energy is relative to bcc Ba, hcp Mg, graphite and O₂ molecules.", "The gap in r²SCAN is typically 20 to 30% too narrow, by our tests."], "structure": {"cell": {"a": 5.025, "c": 33.489}, "sites": [["Ba", "6a", 0, 0, 0.25], ["Mg", "6b", 0, 0, 0], ["C", "12c", 0, 0, 0.1306], ["O", "36f", 0.0418, 0.4821, 0.2962]], "relaxed_in": "r²SCAN", "before_relaxation": {"source": "a calculated one from the Materials Project", "space_group": "C2/c", "cell": {"a": 8.801, "b": 5.064, "c": 11.788, "beta": 103.99}, "sites": [["Ba", "4e", 0, 0.2271, 0.25], ["Mg", "4c", 0.25, 0.25, 0], ["C", "8f", 0.1145, 0.2762, 0.6083], ["O", "8f", 0.0313, 0.2841, 0.886], ["O", "8f", 0.1817, 0.0541, 0.5979], ["O", "8f", 0.1955, 0.4948, 0.6231]]}}, "values": {"formation_energy_eV_per_atom": -2.33, "energy_above_hull_meV_per_atom": 1, "cohesive_energy_eV_per_atom": 5.93, "band_gap_eV": 4.98, "gap_is_direct": true, "least_direct_gap_eV": 4.98, "density_g_per_cm3": 3.83, "volume_Å3_per_atom": 12.2, "magnetic_order": "none", "dimensions_of_bonding": 3, "is_polar": false, "nearest_neighbours_Å": {"C–O": 1.28, "Mg–O": 2.06, "Ba–O": 2.79}, "neighbours": {"Ba": "12 O (6 at 2.79 and 6 at 3.12 Å)", "Mg": "6 O at 2.06 Å [MgO₆ octahedron]", "C": "3 O at 1.28 Å", "O": "1 C at 1.28 Å, 1 Mg at 2.06 Å and 2 Ba at 2.79 and 3.12 Å"}, "shortest_distances_of_other_pairs_Å": {"Ba–C": 3.3}, "lowest_mixture_of_other_formulas": [{"formula": "BaCO3", "space_group": "Pnma", "share_of_atoms": 0.5, "formation_energy_eV_per_atom": -2.45, "structure_is_from": "the Materials Project"}, {"formula": "MgCO3", "space_group": "R-3c", "share_of_atoms": 0.5, "formation_energy_eV_per_atom": -2.211, "structure_is_from": "the Materials Project"}], "energy_above_that_mixture_meV_per_atom": 1}, "measured": ["The measured bulk modulus is 66.2 GPa, at 298 K, by x-ray diffraction under pressure, on a single crystal (Pippinger et al., Physics and Chemistry of Minerals, 2014).", "Measured on BaMg(CO3)2 (norsethite): density 3.838 g/cm³ (298 K, X-ray cell volume).", "Measured on BaMg(CO3)2 (norsethite, R32): density 3.84 g/cm³ (calculated from lattice constants, X-ray density).", "Measured: formation enthalpy -2351 kJ/mol, or -2.437 eV/atom (298.15 K, temperature dependence of the solubility product).", "Measured: formation enthalpy -2351 kJ/mol (298.15 K, temperature dependence of the solubility product).", "Measured on BaMgC2O6 (R32): volume 12.21 Å³/atom (diffraction).", "Measured on BaMgC2O6 (R32): volume 12.19 Å³/atom (diffraction)."], "notes_on_the_results": {"notes": ["The crystal's relaxation began in space group C2/c with 20 atoms in the primitive cell, and ended within 0.03 Å of the higher symmetry of space group R-3c.", "Through its 12 O, Ba shares edges with 6 Ba, 6 Mg and 6 C. Through its 6 O, Mg shares edges with 6 Ba, and corners with 6 C. Through its 3 O, C shares edges with 3 Ba, and corners with 3 Mg.", "Another structure of this formula, one from the Materials Project in space group C2/c, is level with the crystal, and has nearly the same volume.", "The relaxed crystal is itself among the listed phases, one from the Materials Project, and the Materials Project or the COD lists a sample in that entry's space group, which needn't be the relaxed crystal's.", "No moments survive from a start with parallel spins.", "The band gap is direct, at Γ."]}, "run_times": {"relaxation_and_ground_state": ["The learned potential PET-MAD, first guess at the structure, which DFT may not use (20 atoms): 12 s on 4 vCPUs (Intel Xeon).", "r²SCAN single point (20 atoms, 50 k-points, spin-polarised): 16 s on 4 vCPUs (AMD EPYC).", "r²SCAN relaxation, 3 runs (20 atoms): from 8 s (180 k-points, 2 steps) to 12 s (50 k-points, 8 steps) on 16 vCPUs (AMD EPYC), summing to 31 s.", "r²SCAN single point with band energies (20 atoms, 36 k-points, bands at 77 k-points): 10 s on 16 vCPUs (AMD EPYC).", "r²SCAN single point with band energies (20 atoms, 36 k-points, bands at 5 k-points): 11 s on 4 vCPUs (AMD EPYC).", "Together these used 14 vCPU-minutes."]}}